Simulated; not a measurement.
{"formula": "Ba2Cu3O4Br2", "space_group": "I4/mmm", "property": "band gap", "method": {"name": "HSE06, without phonons or spin–orbit coupling", "program": "dft", "known_error": "In our tests on nine magnetic oxides of copper, HSE06's gap was always wider than the measured one, by 1.4 eV on average."}, "notes": ["The least direct gap is taken within one spin.", "Coordinates of k are in the reciprocal axes of the conventional cell.", "The remaining notes are on the crystal's structure and ground state.", "Without a U, r²SCAN can turn an insulating oxide or halide with moments into a metal.", "r²SCAN can give a metal moments that are too large, or that the real one lacks, and can choose the wrong order."], "caution": "The crystal's structure or ground state is in some doubt; see the notes after the results.", "structure": {"cell": {"a": 5.519, "c": 14.942}, "sites": [["Ba", "4e", 0, 0, 0.3701], ["Cu", "2a", 0, 0, 0], ["Cu", "4c", 0, 0.5, 0], ["O", "8h", 0.2469, 0.2469, 0], ["Br", "4d", 0, 0.5, 0.25]], "relaxed_in": "r²SCAN", "starting_structure": "a measured one from the Crystallography Open Database"}, "values": {"band_gap_eV": 1.99, "gap_type": "indirect", "valence_top_at": "zone-boundary point k = (0, 0, 1)", "conduction_bottom_at": "zone-boundary point k = (0.5, 0.5, 0.5)", "least_direct_gap_eV": 3.13, "least_direct_gap_at": "zone-boundary point k = (0.5, 0, 0.5)", "sizes_of_the_largest_moments_within_atomic_spheres_μB": {"Cu": 0.72}}, "ground_state": {"method": "r²SCAN", "program": "dft", "energy_above_hull_meV_per_atom": 1, "band_gap_eV": 0.0, "magnetic_order": "ferrimagnetic", "kind_of_order_is_decided_in_this_method": false}, "notes_on_the_results": {"notes": ["Both edges belong to the majority spin.", "The structure was relaxed as a metal's, since r²SCAN leaves it no gap.", "The remaining notes are on the crystal's structure and ground state.", "The magnetic order is undecided, since the lowest states are too close to rank with confidence."]}, "run_times": {"this_property": ["HSE06 single point with band energies (11 atoms, 64 k-points, bands at 4 k-points, spin-polarised): 48 s on 16 vCPUs (AMD EPYC)."]}}